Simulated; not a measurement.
{"step": "Pt(CH2CHCH2)2* + O* → Pt(CH2CHCH2)(CH2CHCH)* + OH*", "face": "Pt(111)", "about": "Part of a network of reactions for the thermal atomic layer deposition of Pt on itself. The slab was cut from the crystal at rev-vdW-DF2's lattice (a = 3.954 Å), and is 6.8 Å thick, with its lowest 50% of atoms held. In rev-vdW-DF2's tests of this slab with Cl, CO and an adatom, a finer k-mesh than the energies' moved an energy of adsorption by up to 0.02 eV (1.5%), a wider cell (where the site was the same) by 0.03 eV (1.7%), and more held layers by 0.04 eV (2.7%), where the percentages are of those energies' mean size.", "method": "Plane-wave PAW DFT in our DFT code. rev-vdW-DF2 made the structures and vibrations, from starts that learned potentials proposed, and r²SCAN+rVV10, optB88-vdW and RPBE are single points on those structures. optB88-vdW is close kin to rev-vdW-DF2, so their agreement shows little, and RPBE has no dispersion, so it binds large fragments too weakly. A star marks what is adsorbed. Each fragment is alone in its cell on a clean face, where a film that grows is crowded and rough. Energies are electronic, with no zero-point energy unless they say so. The slab is Pt76, with its lowest 38 atoms held, in a cell of 1.29 nm² by 25 Å, with a dipole correction. Its k-mesh is 2×2 shifted for structures and 3×3 shifted for energies, which are extrapolated from a Gaussian smearing of 0.2 eV. Each energy had a search for lower electronic states. rev-vdW-DF2's also tested for a magnet, and the other methods have spin only where it found one. Wavenumbers are with the slab held still, so by the reduced mass the stretch of a bond to one of its atoms is too low, by up to about half where that atom is much the lighter. Reactants and products are each at their lowest found, and apart, from runs that aren't among those timed here. For a metal complex that any cycle doses, a whole silane, H2, O2, O3 and N2O, that is only among the forms in which it lands from the gas. Atoms count as bonded within 1.22 times the sum of their covalent radii plus 0.1 Å, and hollows of different stacking aren't told apart.", "search": "The learned potential PET-MAD began 18 scans and 40 guesses with the bonds half made, and refined the lowest, which it also tried at 24 other places. Another learned potential climbed from 32 copies of the lowest tops. DFT tried 2 of the lowest paths, and a lower one may exist. Moves between sites and conformers are taken to be faster than the step. One calculator jumped between all these structures, which is the likely cause of any warning on its trajectory's energy.", "known_errors": ["Against 15 barriers of small molecules on Ru, Rh, Ir and NiAl, derived from measurements (three are those of functionals that match molecular beams, one of them RPBE), the mean absolute error was 0.41 eV (46% of the mean size) in rev-vdW-DF2, 0.50 (55%) in r²SCAN+rVV10, 0.35 (39%) in optB88-vdW and 0.16 (18%) in RPBE. On average rev-vdW-DF2 put the 7 from the gas 0.56 eV (77%) too low, the 5 splittings on the surface 0.29 eV (31%) too low and the 3 recombinations 0.28 eV (22%) too high. In rev-vdW-DF2, 29 differences between them of over 0.2 eV (0.87 on average) were 58% off, and 86% had the right sign. So rev-vdW-DF2 missed our pass mark (0.2 eV and 25%, with differences under 50% off and 85% right in sign). RPBE met it. Trends between faces are barely tested. No measured case had a halogen, a precursor or a large ligand, or was on Mo or a silicide.", "In all 26 whole reactions that were checked against tabulated enthalpies (of metal halides, carbonyls and RuO₄), all four methods put the way from the gaseous precursor to the film too far uphill, by a mean 1.6 to 1.9 eV a molecule (47% to 57% of the mean size). Their spread doesn't show this error, and how it's shared among the steps is unknown.", "A random 162 steps were searched again on PET-MAD alone, about three times as hard and from another seed. In rev-vdW-DF2 its top was over 0.1 eV lower (about 14% of a typical barrier) in 24, and that much higher in 11. Only 10 of the lower ones were converged saddles that lead to the products, and those were at most 0.5 eV lower.", "As a test of the program alone, VASP made r²SCAN+rVV10 single points on the same structures for 1099 steps of smaller fragments without spin. Its barriers differed from our DFT code's by a mean 0.004 eV (0.6% of their mean size), and by at most 0.03."], "outcome": "The top is a saddle that was converged on DFT's forces, with a negative curvature along its mode. DFT relaxations from its two sides gave the structures before and after it. Those could stop at 0.05 eV/Å, so either may be a shelf and no true minimum.", "top_above_the_reactants_eV": {"rev-vdW-DF2": 1.3, "r²SCAN+rVV10": 1.49, "optB88-vdW": 1.33, "RPBE": 1.22, "range": "0.27 eV, 20% of their mean size (0.19 eV without RPBE)"}, "reaction_energy_eV": {"rev-vdW-DF2": 0.01, "r²SCAN+rVV10": -0.02, "optB88-vdW": 0.09, "RPBE": 0.0, "range": "0.11 eV, of values near zero (0.11 eV without RPBE)", "signs": "too near zero to tell"}, "rates": {"about": "By transition-state theory, at kT/h over the highest in free energy of the top and the two sides, with no tunnelling, diffusion or count of equivalent paths. Where two fragments meet, a constant is per site, and is to be multiplied by both coverages. The adsorbate's atoms vibrate harmonically on a rigid slab, with imaginary modes and those under 50 cm⁻¹ raised to that, which understates the entropy of what is loosely bound.", "°C": [200, 300, 400], "forward": {"rev-vdW-DF2_zero_point_change_to_the_top_eV": -0.15, "rev-vdW-DF2_prefactor_over_the_top_at_300_°C_per_s": "3.1e+13", "log10_rate_constant_per_s": {"rev-vdW-DF2": [1.2, 3.4, 5.0], "r²SCAN+rVV10": [-0.8, 1.8, 3.6], "optB88-vdW": [0.9, 3.2, 4.8], "RPBE": [2.0, 4.1, 5.6], "range": [2.8, 2.3, 2.0], "range_without_RPBE": [2.0, 1.6, 1.4]}}, "backward": {"rev-vdW-DF2_zero_point_change_to_the_top_eV": -0.14, "rev-vdW-DF2_prefactor_over_the_top_at_300_°C_per_s": "7.3e+12", "log10_rate_constant_per_s": {"rev-vdW-DF2": [0.6, 2.8, 4.3], "r²SCAN+rVV10": [-1.8, 0.8, 2.6], "optB88-vdW": [1.2, 3.3, 4.7], "RPBE": [1.4, 3.4, 4.8], "range": [3.2, 2.6, 2.2], "range_without_RPBE": [3.0, 2.5, 2.1]}}}, "in_rev-vdW-DF2": {"apart": {"Pt(CH2CHCH2)2*": "Pt to 3 Pt; C to 1 Pt (×3)", "O*": "O to 3 Pt", "Pt(CH2CHCH2)(CH2CHCH)*": "Pt to 3 Pt; C to 1 Pt (×4)", "OH*": "O to 2 Pt"}, "along_the_path": {"before": {"eV_against_the_top_on_the_structures_mesh": -1.2, "parting_C7–H9_Å": 1.1, "forming_H9–O18_Å": 2.4, "bonded": "Pt to 3 Pt; C to 1 Pt (×2); O to 3 Pt"}, "top": {"eV_against_the_top_on_the_structures_mesh": 0.0, "parting_C7–H9_Å": 1.38, "forming_H9–O18_Å": 1.25, "bonded": "Pt to 3 Pt; C to 1 Pt (×2); O to 2 Pt"}, "after": {"eV_against_the_top_on_the_structures_mesh": -0.57, "parting_C7–H9_Å": 2.15, "forming_H9–O18_Å": 0.99, "bonded": "Pt to 3 Pt; C to 1 Pt (×2); O to 2 Pt"}}, "at_the_top": {"bonds_to_the_slab_Å": {"Pt1–Pt(s)": [2.62, 2.64, 2.69], "C7–Pt(s)": [2.06], "C15–Pt(s)": [2.1], "O18–Pt(s)": [2.08, 2.09]}, "own_bonds_Å": {"Pt1–C2": 2.15, "Pt1–C5": 2.48, "C2–C5": 1.42, "C5–C7": 1.43, "C7–H9": 1.38, "Pt1–C10": 2.15, "Pt1–C13": 2.24, "C10–C13": 1.42, "C13–C15": 1.48, "H9–O18": 1.25}, "bader_charge_e": -0.3, "bader_charges_e": {"Pt1": 0.18, "C2": -0.07, "C5": -0.03, "C7": -0.21, "C10": -0.08, "C13": -0.04, "C15": -0.04, "O18": -0.78}, "work_function_eV": {"clean": 5.95, "with_it": 4.73}, "d_band_centre_of_the_bonded_atoms_when_clean_eV": -2.18, "largest_move_of_a_slab_atom_Å": 0.21, "wavenumbers_cm-1": "1468i 64 76 100 113 128 134 147 194 227 271 290 312 374 414 425 432 471 501 545 554 710 744 767 795 887 907 941 942 964 969 999 1049 1057 1141 1170 1199 1204 1234 1276 1352 1379 1400 1448 1458 2928 2973 2998 3000 3004 3011 3040 3086 3098", "structure_Å": "Pt1 0.00 0.00 2.06; C2 1.82 -0.25 3.17; H3 1.69 0.23 4.15; H4 2.62 0.18 2.56; C5 1.55 -1.64 3.09; H6 1.04 -2.07 3.97; C7 2.05 -2.61 2.16; H8 1.87 -3.64 2.51; H9 3.41 -2.43 2.00; C10 -1.14 -0.08 3.88; H11 -0.70 0.61 4.61; H12 -1.24 -1.12 4.22; C13 -2.03 0.42 2.90; H14 -2.15 1.51 2.83; C15 -3.11 -0.39 2.30; H16 -3.06 -1.44 2.60; H17 -4.09 0.05 2.56; O18 4.56 -2.30 1.53; Pt(s) -0.68 -1.57 -0.02; Pt(s) -0.98 1.33 0.00; Pt(s) 1.60 0.20 0.00; Pt(s) 1.86 -2.62 0.12; Pt(s) -3.18 -0.37 0.21; Pt(s) 4.47 -3.76 0.05; Pt(s) 4.15 -0.89 0.04"}}, "run_times": ["a search for a fragment's poses with the learned potential PET-MAD (93 atoms): 1,245 s on 16 vCPUs (AMD EPYC).", "a search for a step's saddles with the learned potential PET-MAD (94 atoms): 2,443 s on 16 vCPUs (AMD EPYC).", "rev-vdW-DF2 search for a saddle and its ends in our DFT code, with the learned potential PET-MAD choosing the steps (94 atoms): 1,923 s on 16 vCPUs (Intel Xeon).", "rev-vdW-DF2 relaxation of a slab in our DFT code (76 atoms): 85 s on 16 vCPUs (Intel Xeon).", "rev-vdW-DF2 single point on a slab in our DFT code, with a search for lower electronic states, 3 runs (76 to 94 atoms): 26 to 712 s each on 16 vCPUs (AMD EPYC).", "r²SCAN+rVV10 single point on a slab in our DFT code, with a search for lower electronic states, 2 runs (76 to 94 atoms): 201 to 386 s each on 16 vCPUs (AMD EPYC).", "optB88-vdW single point on a slab in our DFT code, with a search for lower electronic states, 2 runs (76 to 94 atoms): 82 to 106 s each on 16 vCPUs (AMD EPYC).", "RPBE single point on a slab in our DFT code, with a search for lower electronic states, 2 runs (76 to 94 atoms): 88 to 124 s each on 16 vCPUs (Intel Xeon).", "searches for saddles and their ends with a learned potential, and not DFT (94 atoms): 18 s on one shared H100.", "rev-vdW-DF2 force constants of an adsorbate by finite differences in our DFT code, 3 runs (94 atoms): 856 to 2,542 s each on 16 vCPUs (AMD EPYC, Intel Xeon)."]}